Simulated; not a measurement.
{"formula": "Ti6WGa5", "space_group": "C2/m", "property": "orbital make-up of the electronic states", "method": {"name": "r²SCAN, with Löwdin's projections of the states", "program": "our DFT code", "known_error": "In our tests on 61 crystals, our DFT code and VASP agreed within 0.05 eV on a centre and 1 point on a share nine times in ten, but another choice of orbitals often changes a share by 10 to 60% of itself, and typically moves a centre by 0.1 eV, or by 0.3 for an early metal's d and 0.7 for a metal's p."}, "notes": ["Our DFT code projects the states on free atoms' orbitals, made orthogonal by Löwdin's method, and our own script averages over energy, so counts and shares are approximate.", "A shell's centre is the mean energy of the middle 80% of its filled states, over all its element's atoms, and its marks are the means around their 10% and 90% points. Its count includes its share of the bonds, so a formally empty shell has one too.", "Energies are from the Fermi level, and states are counted down to −17 eV. A shell may have gaps between its marks, so its centre is a mean and needn't be a level. Weight in a distant band can pull a mark far out, and the centre too.", "Densities of states are of both spins, and are converged to about 5%, except beside narrow peaks and in dips. Those at the Fermi level are averaged over about 0.1 eV, so beside a steep edge they take in its tail.", "The rest of the states lies in shells that aren't named, such as most elements' outer s, or in no orbital, as between the atoms. Most metals' empty p shells aren't projected on, so their neighbours' counts and shares take in part of that weight.", "These states are calculated without spin–orbit coupling, which would split W 5d."], "structure": {"cell": {"a": 13.742, "b": 5.794, "c": 4.708, "beta": 95.32}, "sites": [["Ti", "4g", 0, 0.2525, 0], ["Ti", "8j", 0.165, 0.2502, 0.6521], ["W", "2c", 0, 0, 0.5], ["Ga", "2d", 0, 0.5, 0.5], ["Ga", "4i", 0.1641, 0, 0.1622], ["Ga", "4i", 0.3301, 0, 0.8443]], "relaxed_in": "r²SCAN", "starting_structure": "a calculated one from the Alexandria database"}, "values": {"filled_shells": {"Ti 3d": {"electrons_per_atom": 2.9, "centre_eV": -1.62, "lower_mark_eV": -4.5, "upper_mark_eV": -0.3}, "W 5d": {"electrons_per_atom": 5.1, "centre_eV": -1.99, "lower_mark_eV": -4.0, "upper_mark_eV": -0.9}, "Ga 4s": {"electrons_per_atom": 1.1, "centre_eV": -7.01, "lower_mark_eV": -9.2, "upper_mark_eV": -3.5}, "Ga 4p": {"electrons_per_atom": 2.5, "centre_eV": -3.07, "lower_mark_eV": -7.0, "upper_mark_eV": -1.0}}, "states_at_the_fermi_level_per_eV_per_atom": 0.74, "mean_states_per_eV_per_atom_in_ranges_from_the_fermi_level": {"−1.5 to 0 eV": 0.77, "−0.3 to 0 eV": 0.66, "0 to 0.3 eV": 0.68, "0 to 1.5 eV": 0.76}, "shares_at_the_fermi_level_percent": {"Ti 3d": 80, "Ga 4p": 10, "W 5d": 4, "Ga 4s": 1, "the rest": 5}, "states_at_the_fermi_level_per_eV_per_atom_of_its_element": {"Ti 3d": 1.18, "W 5d": 0.39, "Ga 4s": 0.015, "Ga 4p": 0.17}}, "ground_state": {"method": "r²SCAN", "program": "our DFT code", "energy_above_hull_meV_per_atom": 42, "magnetic_order": "none"}, "notes_on_the_results": {"notes": ["Within 1.5 eV of the Fermi level the density of states, per eV and atom and averaged over about 0.1 eV, is highest (1.19) at the upper end of that range. Within 1.5 eV of the Fermi level it is lowest (0.53) at +0.85 eV."]}, "run_times": {"this_property": ["Our DFT code, r²SCAN single point with density of states (12 atoms, 392 k-points, 2,016-point k-mesh for the density of states): 60 s on 16 vCPUs (AMD EPYC)."]}}